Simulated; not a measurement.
{"formula": "AcP5", "space_group": "P2_1/m", "property": "Bader charges", "method": {"name": "r²SCAN, with Bader's analysis of the density", "program": "our DFT code", "known_error": "In our tests on over 100 crystals, our DFT code's and VASP's mean charges of an element differed by 0.01 e in the median, and by about 0.3 e at most, in perchlorates, where our DFT code's match a calculation with all the electrons."}, "notes": ["Sites are numbered by element in the order of the structure's list, and are given only where an element's atoms differ by 0.05 e or more.", "A Bader charge is not an oxidation state: in a salt it's usually smaller, and in an alloy it also counts how the atoms share the space.", "Our own script averages the atoms' charges, and gives any maximum of the density on a bond between two like atoms of a non-metal or metalloid to those atoms.", "The values leave out spin–orbit coupling."], "caution": "The crystal's structure or ground state is in some doubt; see the notes after the results.", "structure": {"cell": {"a": 5.226, "b": 9.822, "c": 5.657, "beta": 103.29}, "sites": [["Ac", "2e", 0.0259, 0.25, 0.3645], ["P", "2e", 0.3129, 0.25, 0.9253], ["P", "4f", 0.3074, 0.5367, 0.3942], ["P", "4f", 0.3868, 0.5878, 0.0475]], "relaxed_in": "r²SCAN", "starting_structure": "a calculated one from the Alexandria database"}, "values": {"mean_charges_e": {"Ac": 1.97, "P": -0.39}, "charges_of_unlike_sites_e": {"P1": -0.54, "P2": -0.52, "P3": -0.19}, "mean_basin_volumes_Å3": {"Ac": 25.3, "P": 23.2}}, "ground_state": {"method": "r²SCAN", "program": "our DFT code", "energy_above_hull_meV_per_atom": 0, "magnetic_order": "none"}, "notes_on_the_results": {"notes": ["The remaining notes are on the crystal's structure and ground state.", "In r²SCAN, a gap as narrow as this crystal's is often half the real one, or less."]}, "run_times": {"this_property": ["Our DFT code, r²SCAN single point with Bader charges (12 atoms, 144 k-points): 40 s on 4 vCPUs (Intel Xeon)."]}}